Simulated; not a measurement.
{"formula": "Tc2C", "space_group": "P6_3/mmc", "property": "relaxed structure and formation energy", "method": {"name": "r²SCAN", "program": "dft", "known_error": "On alloys and other crystals with few anions or none in our tests, it missed measured formation enthalpies by 0.05 eV per atom and volumes by 1.5% on average. Its competing phases and elements may have used any of our builds. Put on one zero, their energies agreed within 0.13 meV per atom in nine of ten, but about one magnetic run in fifty ended in another state."}, "notes": ["A learned potential took the relaxation's first steps, and DFT finished it. No distortion of lower symmetry was looked for, except any that an order of spins or orbitals brings, so the crystal may be unstable against one.", "The hull is built from a list of measured and predicted phases of these elements, in the same method. Most of those were relaxed by a learned potential and then loosely by DFT, which in a few left the potential's cell as it was.", "In our tests the cohesive energies of 22 transition metals missed by 0.4 eV per atom on average, and a compound carries its elements' errors in proportion.", "The density takes Tc's mass number as 98.", "The states at the Fermi level are averaged over about 0.1 eV.", "The formation energy is relative to hcp Tc and graphite.", "Our list of phases has no other structure of this formula, so none was compared.", "Technetium has no stable isotope, so this crystal is radioactive."], "structure": {"cell": {"a": 2.83, "c": 9.746}, "sites": [["Tc", "4f", "1/3", "2/3", 0.6089], ["C", "2c", "1/3", "2/3", 0.25]], "relaxed_in": "r²SCAN", "before_relaxation": {"source": "a calculated one from the Open Quantum Materials Database", "space_group": "P6_3/mmc", "cell": {"a": 2.848, "c": 9.816}, "sites": [["Tc", "4f", "1/3", "2/3", 0.609], ["C", "2c", "1/3", "2/3", 0.25]]}}, "values": {"formation_energy_eV_per_atom": -0.086, "energy_above_hull_meV_per_atom": 0, "cohesive_energy_eV_per_atom": 6.8, "band_gap_eV": 0.0, "states_at_fermi_level_per_eV_per_atom": 0.33, "unenhanced_sommerfeld_coefficient_mJ_per_K2_per_mol_of_atoms": 0.78, "density_g_per_cm3": 10.21, "volume_Å3_per_atom": 11.27, "magnetic_order": "none", "dimensions_of_bonding": 3, "is_polar": false, "nearest_neighbours_Å": {"Tc–C": 2.14}, "neighbours": {"Tc": "3 C at 2.14 Å and 10 Tc (3 at 2.68, 1 at 2.75 and 6 at 2.83 Å)", "C": "6 Tc at 2.14 Å [CTc₆ trigonal prism]"}, "lowest_mixture_of_other_formulas": [{"formula": "Tc3C", "space_group": "P-6m2", "share_of_atoms": 0.889, "formation_energy_eV_per_atom": -0.037, "structure_is_from": "Alexandria"}, {"formula": "C", "share_of_atoms": 0.111}], "energy_above_that_mixture_meV_per_atom": -53}, "notes_on_the_results": {"notes": ["Through its 3 C, Tc shares a face with 1 Tc, and corners with 12 Tc (Tc–C–Tc 83 to 135°).", "The relaxed crystal is itself among the listed phases, one built by analogy with a form of Re₂C.", "No lower state came from starting with parallel spins."]}, "run_times": {"relaxation_and_ground_state": ["The learned potential PET-MAD, first guess at the structure, which DFT may not use (6 atoms): 11 s on 4 vCPUs (AMD EPYC).", "r²SCAN single point, 5 runs (6 atoms): from 6 s (588 k-points, light settings) to 16 s (1,445 k-points) on 4 vCPUs (Intel Xeon), summing to 51 s.", "r²SCAN relaxation, 2 runs (6 atoms): 14 s (676 k-points, 7 steps) and 15 s (1,445 k-points, 5 steps) on 4 vCPUs (Intel Xeon).", "r²SCAN single point with band energies (6 atoms, 784 k-points, bands at 248 k-points): 18 s on 4 vCPUs (Intel Xeon).", "Together these used 7.3 vCPU-minutes."]}}